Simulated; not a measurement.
{"formula": "MnSn2Se3", "space_group": "Pnma", "property": "relaxed structure and formation energy", "method": {"name": "r²SCAN+rVV10", "program": "dft", "known_error": "On crystals of molecules or chains in our tests, it missed measured formation enthalpies by 0.07 eV per atom and volumes by 3% on average. Its competing phases and elements may have used any of our builds. Put on one zero, their energies agreed within 0.13 meV per atom in nine of ten, but about one magnetic run in fifty ended in another state."}, "notes": ["A learned potential took the relaxation's first steps, and DFT finished it. No distortion of lower symmetry was looked for, except any that an order of spins or orbitals brings, so the crystal may be unstable against one.", "The values with spin–orbit coupling rest on a further run, with no atom moved and the spins started along c. All the others leave it out.", "The hull is built from a list of measured and predicted phases of these elements, in the same method. Most of those were relaxed by a learned potential and then loosely by DFT, which in a few left the potential's cell as it was.", "In our tests the cohesive energies of 22 transition metals missed by 0.4 eV per atom on average, and a compound carries its elements' errors in proportion.", "A label such as Sn1 counts that element's sites, in the structure's order.", "The formation energy is relative to antiferromagnetic δ-Mn (lower in r²SCAN+rVV10 than its usual form), grey Sn and trigonal Se.", "Our list of phases has no other structure of this formula, so none was compared.", "Its gap is called direct or indirect in the zone of the magnetic cell, which is twice as large as the crystal's primitive cell and folds its bands.", "Without a U, the gap in r²SCAN+rVV10 of a compound with moments on an open d shell can be several times too narrow.", "r²SCAN+rVV10 can choose the wrong magnetic order, or give one to a crystal that really has none."], "values": {"formation_energy_eV_per_atom": -0.533, "energy_above_hull_meV_per_atom": 96, "cohesive_energy_eV_per_atom": 3.62, "band_gap_eV": 0.58, "gap_is_direct": true, "least_direct_gap_eV": 0.58, "density_g_per_cm3": 5.45, "volume_Å3_per_atom": 26.86, "magnetic_order": "antiferromagnetic", "kind_of_order_is_decided_in_this_method": true, "net_moment_μB_per_formula_unit": 0.0, "formation_energy_with_spin_orbit_eV_per_atom": -0.525, "band_gap_with_spin_orbit_eV": 0.55, "dimensions_of_bonding": 1, "is_polar": false, "nearest_neighbours_Å": {"Mn–Se": 2.5, "Sn–Se": 2.79}, "neighbours": {"Mn": "4 Se (1 at 2.50, 2 at 2.51 and 1 at 2.52 Å) [MnSe₄ tetrahedron, angles 103 to 114°]", "Sn1": "5 Se (1 at 2.79, 2 at 2.84 and 2 at 3.30 Å) [2 more Se at 3.77 Å]", "Sn2": "6 Se (3 at 2.83 to 2.89 and 3 at 3.28 to 3.39 Å) [1 more Se at 3.88 Å]", "Se1": "2 Mn at 2.51 Å (112° apart) and 3 Sn (1 at 2.79 and 2 at 3.39 Å)", "Se2": "1 Mn at 2.52 Å and 5 Sn (2 at 2.84, 1 at 3.28 and 2 at 3.30 Å)", "Se3": "1 Mn at 2.50 Å and 3 Sn (2 at 2.83 and 1 at 2.89 Å)"}, "shortest_distances_of_other_pairs_Å": {"Mn–Sn": 3.55}, "lowest_mixture_of_other_formulas": [{"formula": "SnSe", "space_group": "Pnma", "share_of_atoms": 0.667, "formation_energy_eV_per_atom": -0.478, "structure_is_from": "the Materials Project"}, {"formula": "MnSe", "space_group": "P6_3/mmc", "share_of_atoms": 0.333, "formation_energy_eV_per_atom": -0.93, "structure_is_from": "the Materials Project"}], "energy_above_that_mixture_meV_per_atom": 96}, "structure": {"cell": {"a": 8.817, "b": 4.155, "c": 17.6}, "sites": [["Mn", "4c", 0.1247, 0.25, 0.1307], ["Sn", "4c", 0.0688, 0.25, 0.7378], ["Sn", "4c", 0.1973, 0.25, 0.4584], ["Se", "4c", 0.0268, 0.25, 0.8952], ["Se", "4c", 0.1498, 0.25, 0.2735], ["Se", "4c", 0.3724, 0.25, 0.0614]], "relaxed_in": "r²SCAN+rVV10", "before_relaxation": {"source": "a calculated one from the Alexandria database", "space_group": "Pnma", "cell": {"a": 8.804, "b": 4.236, "c": 17.838}, "sites": [["Mn", "4c", 0.1264, 0.25, 0.1325], ["Sn", "4c", 0.071, 0.25, 0.7403], ["Sn", "4c", 0.2024, 0.25, 0.4602], ["Se", "4c", 0.024, 0.25, 0.8964], ["Se", "4c", 0.1542, 0.25, 0.2731], ["Se", "4c", 0.3719, 0.25, 0.0615]]}}, "notes_on_the_results": {"notes": ["Through its 4 Se, Mn shares edges with 3 Sn, and corners with 2 Mn (Mn–Se–Mn 112°) and 8 Sn. Through its 5 Se, Sn1 shares edges with 2 Mn and 6 Sn, and corners with 2 Mn and 6 Sn (Sn–Se–Sn 99 to 163°). Through its 6 Se, Sn2 shares edges with 1 Mn and 6 Sn, and corners with 6 Mn and 2 Sn (Sn–Se–Sn 99°).", "The strongest bonds, judged by their lengths, form chains, and the shortest contact between those is Sn–Se at 3.28 Å."]}, "run_times": {"relaxation_and_ground_state": ["The learned potential PET-OMat, first guess at the structure, which DFT may not use (24 atoms): 14 s on 4 vCPUs (Intel Xeon).", "r²SCAN+rVV10 single point, 13 runs (spin-polarised): from 11 s (24 atoms, 16 k-points) to 37 s (24 atoms, 96 k-points) on 16 vCPUs, summing to 5.0 min.", "r²SCAN+rVV10 relaxation, 4 runs (spin-polarised): from 27 s (24 atoms, 72 k-points, 2 steps) to 2.1 min (48 atoms, 18 k-points, 9 steps) on 16 vCPUs (AMD EPYC), summing to 4.6 min.", "r²SCAN+rVV10 single point with band energies, 3 runs (48 atoms, spin-polarised): from 44 s (8 k-points, bands at 12 k-points) to 4.7 min (36 k-points, bands at 86 k-points) on 16 vCPUs, summing to 6.2 min.", "r²SCAN+rVV10+SOC single point with band energies (48 atoms, 8 k-points, bands at 12 k-points): 3.1 min on 16 vCPUs (AMD EPYC).", "Together these used 5.1 vCPU-hours."]}}